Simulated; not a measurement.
{"formula": "Ta2GaC", "space_group": "P6_3/mmc", "property": "relaxed structure and formation energy", "method": {"name": "r²SCAN", "program": "dft", "known_error": "On alloys and other crystals with few anions or none in our tests, it missed measured formation enthalpies by 0.05 eV per atom and volumes by 1.5% on average. Its competing phases and elements may have used any of our builds. Put on one zero, their energies agreed within 0.13 meV per atom in nine of ten, but about one magnetic run in fifty ended in another state."}, "notes": ["A learned potential took the relaxation's first steps, and DFT finished it. No distortion of lower symmetry was looked for, except any that an order of spins or orbitals brings, so the crystal may be unstable against one.", "The values with spin–orbit coupling rest on a further run, with no atom moved. All the others leave it out.", "The hull is built from a list of measured and predicted phases of these elements, in the same method. Most of those were relaxed by a learned potential and then loosely by DFT, which in a few left the potential's cell as it was.", "In our tests the cohesive energies of 22 transition metals missed by 0.4 eV per atom on average, and a compound carries its elements' errors in proportion.", "The states at the Fermi level are averaged over about 0.1 eV.", "The formation energy is relative to bcc Ta, α-Ga and graphite.", "Our list of phases has no other structure of this formula, so none was compared."], "structure": {"cell": {"a": 3.105, "c": 13.572}, "sites": [["Ta", "4f", "1/3", "2/3", 0.5909], ["Ga", "2c", "1/3", "2/3", 0.25], ["C", "2a", 0, 0, 0]], "relaxed_in": "r²SCAN", "before_relaxation": {"source": "a calculated one from the Materials Project", "space_group": "P6_3/mmc", "cell": {"a": 3.111, "c": 13.563}, "sites": [["Ta", "4f", "1/3", "2/3", 0.5906], ["Ga", "2c", "1/3", "2/3", 0.25], ["C", "2a", 0, 0, 0]]}}, "values": {"formation_energy_eV_per_atom": -0.577, "energy_above_hull_meV_per_atom": 0, "cohesive_energy_eV_per_atom": 7.17, "band_gap_eV": 0.0, "states_at_fermi_level_per_eV_per_atom": 0.38, "unenhanced_sommerfeld_coefficient_mJ_per_K2_per_mol_of_atoms": 0.88, "density_g_per_cm3": 13.0, "volume_Å3_per_atom": 14.16, "magnetic_order": "none", "formation_energy_with_spin_orbit_eV_per_atom": -0.578, "band_gap_with_spin_orbit_eV": 0.0, "states_at_fermi_level_with_spin_orbit_per_eV_per_atom": 0.41, "dimensions_of_bonding": 3, "is_polar": false, "nearest_neighbours_Å": {"Ta–C": 2.18, "Ta–Ga": 2.81}, "neighbours": {"Ta": "3 C at 2.18 Å, 3 Ga at 2.81 Å and 9 Ta (3 at 3.05 and 6 at 3.11 Å)", "Ga": "6 Ta at 2.81 Å and 6 Ga at 3.11 Å [anticuboctahedron]", "C": "6 Ta at 2.18 Å [CTa₆ octahedron]"}, "lowest_mixture_of_other_formulas": [{"formula": "Ta3GaC2", "space_group": "P6_3/mmc", "share_of_atoms": 0.659, "formation_energy_eV_per_atom": -0.64, "structure_is_by_analogy": true}, {"formula": "Ta5Ga3C", "space_group": "P6_3/mcm", "share_of_atoms": 0.273, "formation_energy_eV_per_atom": -0.471, "structure_is_from": "our own calculations"}, {"formula": "Ta5Ga13", "space_group": "Cmmm", "share_of_atoms": 0.068, "formation_energy_eV_per_atom": -0.232, "structure_is_by_analogy": true}], "energy_above_that_mixture_meV_per_atom": -11}, "measured": ["Measured: density 13.05 g/cm³ (theoretical density from lattice parameters)."], "notes_on_the_results": {"notes": ["Through its 3 C, Ta shares edges with 3 Ta, and corners with 9 Ta (Ta–C–Ta 91 to 180°). That count leaves out Ga.", "The relaxed crystal is itself among the listed phases, one from the Materials Project, and the Materials Project or the COD lists a sample in its space group.", "No lower state came from starting with parallel spins."]}, "run_times": {"relaxation_and_ground_state": ["r²SCAN single point, 5 runs (8 atoms): from 5 s (363 k-points, light settings) to 18 s (1,024 k-points) on 4 vCPUs (Intel Xeon), summing to 50 s.", "r²SCAN relaxation (8 atoms, 432 k-points, 6 steps): 11 s on 4 vCPUs (Intel Xeon).", "r²SCAN single point with band energies (8 atoms, 507 k-points, bands at 164 k-points): 15 s on 4 vCPUs (Intel Xeon 6975P-C).", "r²SCAN single point with density of states (8 atoms, 300 k-points, 2,400-point k-mesh for the density of states): 9 s on 4 vCPUs (Intel Xeon 6975P-C).", "r²SCAN+SOC single point with density of states (8 atoms, 300 k-points, 2,400-point k-mesh for the density of states): 32 s on 4 vCPUs (AMD EPYC).", "Together these used 7.8 vCPU-minutes."]}}